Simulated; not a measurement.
{"formula": "Nb12MoO33", "space_group": "P1", "property": "spontaneous polarisation and its reversal", "method": {"name": "r²SCAN, by the Berry phase along a path from a relaxed non-polar structure, at 0 K", "program": "The DFT code, with our own scripts for that structure, the path, the branch and the barrier", "known_error": "In our tests on 22 ferroelectric phases, the polarisation at 0 K was typically 28% from the one measured at finite temperature and usually too high, by half or more in all five with barriers under 5 meV per atom. At worst it was 6.6 times the measured one in SrBi₂Ta₂O₉ and 3.5 times in Sn₂P₂S₆, or 1.9 and 2.3 times other published values, which we took up only after seeing those misses. No measurement tests the barrier or the field."}, "notes": ["The polarisation by this route is the change from the reference, a non-polar structure halfway to the reversed crystal, on the one branch that the Berry phase follows over 10 points of a path from there to the crystal, which are interpolated and not relaxed. It is the charge that this route carries, and one that moves other atoms, or turns whole molecules, can give another size or the opposite sign.", "The components add as vectors along the cell's oblique axes, and so aren't projections.", "The reference was relaxed with its symmetry held, and is given with its own axes, origin and order of sites.", "The shifts of the crystal's sites run from the reference to the crystal, and are measured from the mean of the O atoms.", "The reference is the top of the path. Another route could be easier.", "The ideal field comes from the path's steepest slope of the energy against the polarisation, with the whole crystal turning over at once. Real crystals switch at far lower fields, by moving the walls between domains, if they don't break down first.", "The remaining notes are on the crystal's structure and ground state.", "The gap in r²SCAN is typically 20 to 30% too narrow, by our tests."], "caution": "Some of these results are doubtful; see the notes after them.", "structure": {"cell": {"a": 3.822, "b": 11.373, "c": 15.068, "alpha": 83.55, "beta": 82.77, "gamma": 80.34}, "sites": [["Nb", "1a", 0, 0, 0], ["Nb", "1a", 0.0145, 0.2375, 0.6678], ["Nb", "1a", 0.0901, 0.4723, 0.3324], ["Nb", "1a", 0.1669, 0.9077, 0.7603], ["Nb", "1a", 0.2147, 0.1429, 0.4242], ["Nb", "1a", 0.3398, 0.8138, 0.5188], ["Nb", "1a", 0.6001, 0.7538, 0.0548], ["Nb", "1a", 0.7091, 0.4247, 0.1494], ["Nb", "1a", 0.7624, 0.66, 0.8134], ["Nb", "1a", 0.8244, 0.0953, 0.2413], ["Nb", "1a", 0.9137, 0.3302, 0.9059], ["Nb", "1a", 0.9329, 0.5676, 0.5737], ["Mo", "1a", 0.2133, 0.7838, 0.2868], ["O", "1a", 0.0124, 0.5293, 0.4425], ["O", "1a", 0.0357, 0.6541, 0.2727], ["O", "1a", 0.0713, 0.8041, 0.0556], ["O", "1a", 0.0872, 0.9426, 0.883], ["O", "1a", 0.1118, 0.063, 0.7119], ["O", "1a", 0.1369, 0.1846, 0.5365], ["O", "1a", 0.1607, 0.3093, 0.3679], ["O", "1a", 0.186, 0.4379, 0.1839], ["O", "1a", 0.2427, 0.7079, 0.8065], ["O", "1a", 0.2588, 0.8481, 0.6356], ["O", "1a", 0.2863, 0.9663, 0.4627], ["O", "1a", 0.3126, 0.0914, 0.2777], ["O", "1a", 0.3799, 0.3329, 0.918], ["O", "1a", 0.417, 0.6125, 0.5575], ["O", "1a", 0.4318, 0.7525, 0.3849], ["O", "1a", 0.4981, 0.8151, 0.1888], ["O", "1a", 0.5147, 0.9551, 0.0162], ["O", "1a", 0.5484, 0.2347, 0.6557], ["O", "1a", 0.6109, 0.4762, 0.2959], ["O", "1a", 0.6429, 0.6013, 0.1109], ["O", "1a", 0.6713, 0.7195, 0.938], ["O", "1a", 0.6868, 0.8597, 0.7672], ["O", "1a", 0.7386, 0.1297, 0.3897], ["O", "1a", 0.7663, 0.2583, 0.2058], ["O", "1a", 0.7888, 0.383, 0.0371], ["O", "1a", 0.8172, 0.5047, 0.8618], ["O", "1a", 0.8427, 0.625, 0.6906], ["O", "1a", 0.8617, 0.7635, 0.518], ["O", "1a", 0.8921, 0.9135, 0.3009], ["O", "1a", 0.9134, 0.0383, 0.1312], ["O", "1a", 0.9413, 0.1583, 0.9605], ["O", "1a", 0.9638, 0.2838, 0.7869], ["O", "1a", 0.9897, 0.4093, 0.6131]], "relaxed_in": "r²SCAN", "starting_structure": "a guess, made by putting other elements into another crystal's structure, and relaxing or resizing it with learned potentials"}, "values": {"spontaneous_polarisation_μC_per_cm2": null, "switching_barrier_upper_bound_meV_per_atom": 80.5, "polar_well_depth_upper_bound_meV_per_atom": 80.5, "ideal_switching_field_upper_bound_MV_per_cm": 155, "polarisation_by_this_route_μC_per_cm2": 14.3, "its_components_along_the_axes_μC_per_cm2": {"a": 14.3, "b": 0.0}, "quanta_between_branches_μC_per_cm2": {"a": 9.6, "b": 28.6}, "shifts_along_the_polarisation_Å": {"Nb1": 0.08, "Nb2": -0.19, "Nb3": -0.01, "Nb4": 0.0, "Nb5": 0.0, "Nb6": -0.07, "Nb7": 0.11, "Nb8": -0.02, "Nb9": 0.01, "Nb10": -0.04, "Nb11": 0.19, "Nb12": -0.06, "Mo": 0.95, "O1": -0.04, "O2": 0.03, "O3": 0.12, "O4": 0.01, "O5": -0.02, "O6": -0.04, "O7": 0.04, "O8": -0.02, "O9": 0.02, "O10": -0.09, "O11": 0.01, "O12": -0.03, "O13": 0.06, "O14": -0.06, "O15": -0.33, "O16": 0.33, "O17": 0.08, "O18": -0.06, "O19": 0.01, "O20": 0.0, "O21": 0.09, "O22": -0.01, "O23": 0.0, "O24": -0.04, "O25": 0.03, "O26": 0.02, "O27": -0.01, "O28": -0.11, "O29": -0.04, "O30": 0.03, "O31": 0.07, "O32": 0.0, "O33": -0.06}, "reference_band_gap_eV": 0.92, "reference_energy_above_the_crystal_meV_per_atom": 80.5, "reference_structure": {"space_group": "P-1", "cell": {"a": 3.756, "b": 11.612, "c": 14.867, "alpha": 94.57, "beta": 95.97, "gamma": 99.25}, "sites": [["Nb", "2i", 0.18, 0.3199, 0.0495], ["Nb", "2i", 0.274, 0.2182, 0.289], ["Nb", "2i", 0.3255, 0.1256, 0.5301], ["Nb", "2i", 0.3787, 0.0313, 0.7754], ["Nb", "2i", 0.3892, 0.6432, 0.1384], ["Nb", "2i", 0.4806, 0.5471, 0.3805], ["Mo", "1a", 0, 0, 0], ["O", "1h", 0.5, 0.5, 0.5], ["O", "2i", 0.0373, 0.4586, 0.6361], ["O", "2i", 0.0583, 0.152, 0.9826], ["O", "2i", 0.1251, 0.3488, 0.8978], ["O", "2i", 0.1524, 0.0217, 0.2213], ["O", "2i", 0.2053, 0.9254, 0.4778], ["O", "2i", 0.2176, 0.2574, 0.1579], ["O", "2i", 0.2617, 0.8314, 0.7302], ["O", "2i", 0.2729, 0.4789, 0.0876], ["O", "2i", 0.2837, 0.1561, 0.4052], ["O", "2i", 0.338, 0.0663, 0.657], ["O", "2i", 0.3395, 0.6809, 0.9889], ["O", "2i", 0.3621, 0.9795, 0.9185], ["O", "2i", 0.3674, 0.3725, 0.3295], ["O", "2i", 0.4222, 0.2807, 0.5737], ["O", "2i", 0.4381, 0.6077, 0.2534], ["O", "2i", 0.4946, 0.8179, 0.1716]]}}, "ground_state": {"method": "r²SCAN", "program": "dft", "energy_above_hull_meV_per_atom": 0, "magnetic_order": "none"}, "notes_on_the_results": {"notes": ["The polarisation is given as this route's and not as the crystal's, since the route carries so little charge for its barrier that a field is unlikely to drive it.", "The path has a gap at every point that was calculated."]}, "run_times": {"this_property": ["r²SCAN relaxation, 2 runs (46 atoms): 22 s (32 k-points, 2 steps) and 56 s (16 k-points, 14 steps) on 16 vCPUs (AMD EPYC).", "r²SCAN single point (46 atoms, 72 k-points): 36 s on 16 vCPUs (AMD EPYC).", "r²SCAN single point with band energies, 2 runs (46 atoms, 40 k-points): 35 s (bands at 45 k-points) and 78 s (bands at 156 k-points) on 16 vCPUs (AMD EPYC).", "r²SCAN single point with Berry-phase polarisation, 11 runs (46 atoms, 42 k-points): 2.9 to 5.0 min each on 16 vCPUs (AMD EPYC), summing to 45 min.", "Together these used 13 vCPU-hours."]}}